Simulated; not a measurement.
{"title": "A matched pair for the selective deposition of Mo: MoO₂Br₂, with no inhibitor, on Pt(111) and on SiO₂", "precursor": "MoO₂Br₂ [dibromodioxomolybdenum]", "co-reactant": "H₂ [hydrogen]", "series": ["Selective deposition: MoO₂Br₂ [dibromodioxomolybdenum], with no inhibitor, on two surfaces. The first is each member in turn, and the second is amorphous SiO₂ with 4.1 OH per nm²", "Selective deposition: each precursor, with no inhibitor, on two surfaces. The first is bare Pt(111), and the second is amorphous SiO₂ with 4.1 OH per nm²"], "method": "Plane-wave PAW DFT, on periodic slabs. Learned potentials quenched any glass and proposed the poses and paths, and r²SCAN+rVV10 refined the lowest, so it gives the structures, bond lengths and charges. The other functionals' energies are single points on those structures, with hybrids only where the slab has a gap. A lower pose or path may exist, and only a few sorts of first reaction were searched.", "known_errors": "Such calculations failed our test of whether they predict a measured selectivity. A kinetic rule, which we fixed beforehand, turned their energies into a call of growth on one surface, on the other, or with no selectivity. It was right for 22 of 50 published cases (44%), where always saying “no selectivity” is right for 25. Of the 25 selective cases it got 6 and had 3 backwards, and it called 9 of the other 25 selective. Where all the functionals agreed it was right for 19 of 38. On 24 further cases it got 11, as does that same guess. This tests the slabs, the energies and that rule together, and says nothing of any one energy's accuracy. The simpler comparisons of rates that are given here weren't tested themselves, and neither they nor the methods' agreement should be read as a forecast of whether or where a film grows. Each surface is one small, ideal patch, which is taken to stay as it is. A rate is that of the most reactive site that was found, however scarce, so a face with few such sites can seem as reactive as one with many. Steps, grain boundaries, dirt, later reactions, the precursor's decomposition in the gas and the growth of nuclei are left out, so a ratio of first steps' rates isn't a film's selectivity. This method's transition states missed our check against measurements: r²SCAN+rVV10 put 18 of 19, mostly of small molecules on silicon and metals, lower against the gas than experiments do, and was off by 0.38 eV on average (76% of their mean size, or 3.7 decades in a rate at 250 °C), and rev-vdW-DF2 by 0.30 eV (59%). A second check judged r²SCAN+rVV10's mean errors by pass marks that we fixed beforehand. Its measurements are mostly of small molecules, and its desorptions mostly of weakly bound ones, near 200 K. The 55 free-energy barriers to desorption from metals were 22% off, mostly too high, which passes, but is no better than guessing one value for all (rev-vdW-DF2 was 30% off, mostly too low, and misses). Without Au and Ag r²SCAN+rVV10's error is 32%, which would miss. The 31 on bare oxides and graphite were 18% off, which passes (rev-vdW-DF2 was 29% off, and misses). The 20 prefactors of desorption were 1.5 decades off, mostly too high, which only just passes, but is no better than guessing one value for all. The 16 free-energy barriers to a first reaction on metals were 26% off, mostly too low, which misses (rev-vdW-DF2 was 26% off, mostly too low, and misses). The 14 free-energy barriers to a layer's decomposition on metals were 51% off, mostly too high, which misses, and is no better than guessing one value for all (rev-vdW-DF2 was 50% off, and misses). The worst was four times too high, in a perfect layer that left its fragments no free site, and 3 more layers gave no value. The 10 chances that a precursor reacts at a collision were 4.2 decades off, too high in 8, which misses, and is no better than guessing one value for all (rev-vdW-DF2 was 4.0 decades off, too high in 8, and misses). About half of those references are our estimates from the dose that saturates a face, whereas the calculation is for its best site. The 12 chances that H₂ or CH₄ reacts at a collision with a metal were 1.6 decades off, too high in 12, which passes (rev-vdW-DF2 was 1.0 decades off, too high in 10, and passes). The 43 full layers' densities were 27% off, which misses. On metals the outcome was right for 42 of 43 molecules that react on heating, and 18 of 27 that leave whole, which misses. Another 5 of its slowest cases hadn't ended. No rate was checked for a precursor of Mo, Ru or Hf, on a native oxide, or for any precursor on a layer. The SiO₂ slab isn't in its lowest form. The values here count from the slab as it was prepared, unless they say otherwise.", "definitions": "Energies are electronic ones, in eV, with no zero-point term. A binding energy, a top and a reaction energy count from the surface and the molecule apart, and are negative where they lie lower. A reaction's top is its highest saddle, or what stands in for one, and its products may lie higher still. Its barrier is that top above the whole molecule's bound state, as it's given. No barrier was searched between that state and the gas or a path's start, so the desorption barrier is taken as the binding's size. A reaction's values are those of the site where its path was followed, and its product may lie lower at another. A table of the fastest reaction's rates takes each method's own fastest at each temperature. A star marks what is bound to the surface, and ·H a molecule or ligand that has taken up a hydrogen.", "rates": {"about": "Rates are by transition-state theory, from each named method's energies on r²SCAN+rVV10's structures, with a value for each temperature. The spread is the range of the methods' logarithms. rev-vdW-DF2 and optB88-vdW are close kin, so their agreement shows little. Gases are ideal, with their translation, rigid rotation, symmetry number and spin. Calculated vibrations are r²SCAN+rVV10's harmonic ones, of the whole molecule and of the surface's light atoms that it engages. A small imaginary one counts as real, and any under 50 cm⁻¹ is raised to that. Estimated vibrations come from a rule of ours, which turns a gas's rigid motions into soft vibrations and is fitted to calculated ones, so their prefactors are only typical ones. On 919 calculated states, most of them outside that fit, it misses the free energy's thermal part by 12% on average (about 13-fold in a rate at 280 °C), and by far more with bulky ligands, so it's shifted to match a like calculated state where there is one. Where H₂ meets a precursor's fragment, the estimate for a top or an added product is instead the median of the like calculated ones, which misses those by 7% on average. Every site is taken to cover 0.2 nm², to match the calculated one, to ignore its neighbours and to trap each molecule that strikes it while it's empty. Desorption follows from that by detailed balance. “At once” marks a constant over kT/h, about 10¹³ s⁻¹, where this theory fails and no spread is given. A reaction's rate is how fast an unreacted site is converted for good, if that were its only reaction. A product can fall back until its by-product leaves, or until a further step uses it up, which is assumed to take a second. Only the time that a site spends unreacted is counted, so a rate can exceed that step's. A reaction with no barrier, whose product lies below the bound molecule, is taken straight from the gas, with no wait as that molecule, so its rate is an upper limit. An H atom that splits off an arriving molecule on a metal is assumed not to return. The rate includes the wait for a molecule, so it can't exceed the collisions, and methods that all reach that limit may still differ on the barrier. Tunnelling, other conformers and a weakly bound molecule's free gliding are left out, so the spread isn't the whole error. These are single steps on an ideal face, and not rates of growth.", "celsius": [250, 400, 550], "pressures_Pa": {"precursor": 10, "co-reactant": 100}}, "surfaces": {"Pt(111)": {"is": "bare Pt(111)", "work_function_eV": {"r²SCAN+rVV10": 5.82}}, "SiO₂": {"is": "amorphous SiO₂ with 4.1 OH per nm²", "note": "This is one patch of 1.5 nm² of one glass, whose sites differ from each other and from other patches'. It has strained small rings, and hollows about 5 Å deep.", "slab's_band_edges_from_the_vacuum_eV": {"r²SCAN+rVV10": {"highest_filled": -8.15, "lowest_empty": -1.93}, "HSE06-D3(BJ)": {"highest_filled": -9.09, "lowest_empty": -1.75}}}}, "precursor_on_the_clean_surfaces": {"Pt(111)": {"cell": "1.07 nm², 64 atoms before the gas, 3×3 k-points and 570 eV", "doubts": ["Some of these results are doubtful; see the notes after them."], "whole_molecule": {"held_by": "3 bonds between its Mo and the face's Pt, 2 bonds between its Br and the face's Pt and 1 bond between its O and the face's Pt", "shortest_distances_Å": {"its Mo to the face's Pt": 2.47, "its Br to the face's Pt": 2.45, "its O to the face's Pt": 2.1}, "its_most_stretched_bond": "Mo–Br, by 23%", "bader_charge_of_the_bound_molecule_e": -0.05, "binding_energy_eV": {"r²SCAN+rVV10": -2.11, "rev-vdW-DF2": -1.58, "optB88-vdW": -1.58, "spread": "0.53 eV (25%)"}, "vibrations": "calculated", "desorption": {"log10_prefactor_per_second_at_400_C": 17.3, "log10_rate_constant_per_second": {"r²SCAN+rVV10": [-1.8, 2.5, 5.2], "rev-vdW-DF2": [3.4, 6.5, 8.5], "optB88-vdW": [3.3, 6.5, 8.5], "spread": [5.2, 4.0, 3.3]}}}, "fastest_reaction_by_r²SCAN+rVV10_at_400_C": {"equation": "MoO₂Br₂ → MoO₂Br* + Br* (one of its paths)", "doubts": ["Some of these results are doubtful; see the notes after them."], "sort": "scission of its Mo–Br bond", "lengths_at_its_top_Å": {"Mo–Br, parting": 2.57}, "bader_charge_of_the_gas's_atoms_at_its_end_e": 0.17, "top_eV": {"r²SCAN+rVV10": -1.16, "rev-vdW-DF2": -0.75, "optB88-vdW": -0.75, "spread": "0.41 eV (35%)"}, "reaction_energy_eV": {"r²SCAN+rVV10": -2.56, "rev-vdW-DF2": -2.0, "optB88-vdW": -1.97, "spread": "0.59 eV (23%)"}, "vibrations": "calculated", "log10_prefactor_per_second_at_400_C": 12.9, "notes_on_the_results": {"doubts": ["By r²SCAN+rVV10 at 400 °C its product mostly falls back, so its rate rests on the assumed further step, and would be higher if that is quicker, as when its parts move apart on the metal or one of them desorbs.", "Its reaction energy is that of a lower form of the product, to which no way was calculated."]}}, "other_reactions": [{"equation": "MoO₂Br₂ → MoO₂Br* + Br* (one of its paths)", "r²SCAN+rVV10": {"top_eV": -1.2, "reaction_energy_eV": -2.46}, "notes_on_the_results": {"doubts": ["At 400 °C its product mostly falls back."]}}], "notes_on_the_results": {"doubts": ["The bound molecule has a bond far longer than in the gas (Mo–Br, by 23%), so it's only loosely called whole.", "The program warned of the electronic state or energy of the bound molecule (unconfirmed nonmagnetic state)."]}}, "SiO₂": {"cell": "1.45 nm², 101 atoms before the gas, 1×1 k-points and 540 eV", "whole_molecule": {"held_by": "2 hydrogen bonds between its O and the face's H", "shortest_distances_Å": {"its O to the face's H": 1.87}, "bader_charge_of_the_bound_molecule_e": 0.04, "binding_energy_eV": {"r²SCAN+rVV10": -0.89, "rev-vdW-DF2": -0.82, "optB88-vdW": -1.07, "HSE06-D3(BJ)": -1.15, "ωB97M-V": -0.86, "spread": "0.33 eV (37%)"}, "vibrations": "calculated", "desorption": {"log10_prefactor_per_second_at_400_C": 17.6, "log10_rate_constant_per_second": {"r²SCAN+rVV10": [10.3, 11.9, 12.9], "rev-vdW-DF2": [10.9, 12.4, "at once"], "optB88-vdW": [8.6, 10.6, 11.8], "HSE06-D3(BJ)": [7.8, 10.0, 11.4], "ωB97M-V": [10.6, 12.1, 13.1], "spread": [3.1, 2.4, null]}}}, "fastest_reaction_by_r²SCAN+rVV10_at_400_C": {"equation": "O–H* + MoO₂Br₂ → O–MoO₂Br* + HBr", "sort": "exchange of its Br with the face's O–H", "lengths_at_its_top_Å": {"O–H, parting": 1.15, "H–Br, forming": 1.75, "Mo–O, forming": 2.05}, "top_eV": {"r²SCAN+rVV10": -0.05, "rev-vdW-DF2": 0.15, "optB88-vdW": 0.01, "HSE06-D3(BJ)": -0.06, "ωB97M-V": 0.01, "spread": "0.21 eV"}, "reaction_energy_with_the_by_product_in_the_gas_eV": {"r²SCAN+rVV10": 0.16, "rev-vdW-DF2": 0.26, "optB88-vdW": 0.13, "HSE06-D3(BJ)": 0.12, "ωB97M-V": 0.05, "spread": "0.21 eV (131%)"}, "desorption_barrier_of_the_by_product_eV": {"r²SCAN+rVV10": 0.38, "rev-vdW-DF2": 0.34, "optB88-vdW": 0.39, "HSE06-D3(BJ)": 0.4, "ωB97M-V": 0.32, "spread": "0.08 eV (21%)"}, "vibrations": "calculated", "log10_prefactor_per_second_at_400_C": 12.6}, "other_reactions": [{"equation": "O–H* + MoO₂Br₂ → O–MoOBr₂(OH)*", "r²SCAN+rVV10": {"top_eV": -0.3, "reaction_energy_eV": -0.39}, "notes_on_the_results": {"doubts": ["At 400 °C its product mostly falls back."]}}]}}, "co_reactant_on_the_clean_surface": {"Pt(111)": {"cell": "1.07 nm², 64 atoms before the gas, 3×3 k-points and 570 eV", "doubts": ["Some of these results are doubtful; see the notes after them."], "whole_molecule": {"held_by": "no bond or hydrogen bond, going by distances", "shortest_distances_Å": {"its H to the face's Pt": 2.55}, "bader_charge_of_the_bound_molecule_e": -0.01, "binding_energy_eV": {"r²SCAN+rVV10": -0.08, "rev-vdW-DF2": -0.05, "optB88-vdW": -0.07, "spread": "0.03 eV"}, "vibrations": "calculated", "desorption": {"log10_prefactor_per_second_at_400_C": 10.8, "log10_rate_constant_per_second": {"r²SCAN+rVV10": [11.1, 11.1, 11.0], "rev-vdW-DF2": [11.4, 11.3, 11.2], "optB88-vdW": [11.2, 11.2, 11.1], "spread": [0.3, 0.2, 0.2]}}}, "fastest_reaction_by_r²SCAN+rVV10_at_400_C": {"equation": "H₂ → H* + H* (one of its paths)", "doubts": ["Some of these results are doubtful; see the notes after them."], "sort": "a reaction in which its H–H bond parts", "bader_charge_of_the_gas's_atoms_at_its_end_e": -0.01, "reaction_energy_eV": {"r²SCAN+rVV10": -1.05, "rev-vdW-DF2": -0.78, "optB88-vdW": -0.69, "spread": "0.36 eV (34%)"}, "vibrations": "calculated", "notes_on_the_results": {"doubts": ["No barrier was found on the path to its product. By r²SCAN+rVV10 at 400 °C its H could return within a second, so its rate holds only if that H is carried off."]}}, "log10_rate_of_the_fastest_reaction_per_site_per_second": {"r²SCAN+rVV10": [6.2, 6.2, 6.1], "rev-vdW-DF2": [6.2, 6.2, 6.1], "optB88-vdW": [6.2, 6.2, 6.1], "spread": [0.0, 0.0, 0.0]}, "other_reactions": [{"equation": "H₂ → H* + H* (one of its paths)", "doubts": ["Some of these results are doubtful; see the notes after them."], "r²SCAN+rVV10": {"top_eV": -0.06, "reaction_energy_eV": -1.05}, "notes_on_the_results": {"doubts": ["Its saddle is very loose, or another motion's."]}}], "notes_on_the_results": {"doubts": ["The program warned of the electronic state or energy of the bound molecule (unconfirmed nonmagnetic state)."]}}}, "co_reactant_on_what_the_precursor_leaves_at_250_C": {"SiO₂": {"the_fragment": "It's the product of O–H* + MoO₂Br₂ → O–MoO₂Br* + HBr. The fragment is taken as given. By r²SCAN+rVV10 at 250 °C and 10 Pa it forms at 10^-0.5 s⁻¹ for each site. An atom that is called the face's may be the fragment's.", "cell": "1.45 nm², 104 atoms before the gas, 1×1 k-points and 540 eV", "whole_molecule": {"held_by": "no bond or hydrogen bond, going by distances", "shortest_distances_Å": {"its H to the face's H": 2.07}, "bader_charge_of_the_bound_molecule_e": 0.01, "binding_energy_eV": {"r²SCAN+rVV10": -0.13, "rev-vdW-DF2": -0.15, "optB88-vdW": -0.17, "HSE06-D3(BJ)": -0.17, "ωB97M-V": -0.14, "spread": "0.04 eV (31%)"}, "vibrations": "calculated", "desorption": {"log10_prefactor_per_second_at_400_C": 12.8, "log10_rate_constant_per_second": {"r²SCAN+rVV10": [12.7, 12.7, 12.7], "rev-vdW-DF2": [12.5, 12.6, 12.6], "optB88-vdW": [12.3, 12.4, 12.5], "HSE06-D3(BJ)": [12.3, 12.5, 12.5], "ωB97M-V": [12.6, 12.6, 12.7], "spread": [0.4, 0.3, 0.2]}}}, "fastest_reaction_by_r²SCAN+rVV10_at_400_C": {"equation": "MoO₂Br* + H₂ → MoHO₂* + HBr", "sort": "transfer of its hydrogen to the fragment's Br", "reaction_energy_with_the_by_product_in_the_gas_eV": {"r²SCAN+rVV10": 1.45, "rev-vdW-DF2": 1.38, "optB88-vdW": 1.44, "HSE06-D3(BJ)": 1.31, "ωB97M-V": 1.21, "spread": "0.24 eV (17%)"}, "the_same_with_the_product_settled_to_a_lower_form_which_the_rates_do_not_use_eV": {"r²SCAN+rVV10": 1.07, "rev-vdW-DF2": 1.04, "optB88-vdW": 1.12, "HSE06-D3(BJ)": 0.94, "ωB97M-V": 0.86, "spread": "0.26 eV (24%)"}, "desorption_barrier_of_the_by_product_eV": {"r²SCAN+rVV10": 0.33, "rev-vdW-DF2": 0.3, "optB88-vdW": 0.32, "HSE06-D3(BJ)": 0.3, "ωB97M-V": 0.1, "spread": "0.23 eV (70%)"}, "vibrations": "calculated", "notes_on_the_results": {"doubts": ["Its energy rises all the way to its products, with no transition state."]}}, "log10_rate_of_the_fastest_reaction_per_site_per_second": {"r²SCAN+rVV10": [-7.6, -4.8, -3.0], "rev-vdW-DF2": [-7.0, -4.3, -2.7], "optB88-vdW": [-7.5, -4.7, -2.9], "HSE06-D3(BJ)": [-6.4, -3.8, -2.2], "ωB97M-V": [-6.8, -4.3, -2.6], "spread": [1.2, 1.0, 0.8]}, "other_reactions": [{"equation": "MoO₂Br* + H₂ → MoHOBr(OH)*", "doubts": ["Some of these results are doubtful; see the notes after them."], "r²SCAN+rVV10": {"top_eV": 1.3, "reaction_energy_eV": -0.04}, "notes_on_the_results": {"doubts": ["At 400 °C its product mostly falls back.", "Another proposed path, which might be lower, came to nothing in DFT."]}}]}}, "comparison": {"about": "These are calculated steps on ideal slabs, and no forecast of whether or where a film grows, even where the methods agree. A rule that we built on such steps called 22 of 50 published cases of selective deposition rightly (44%), where always saying “no selectivity” gets 25. What follows comes from the same states as the rates above. The precursor's uptake is how often an empty site gains it for at least a second. Where the bound molecule stays that long, every collision is assumed to count, less any that a calculated saddle before that state turns back. Otherwise it's the collisions times the chance of its likeliest reaction that leaves its central atom there. It has a range where a product can fall back or carry that atom off, or where the whole molecule, if it ignored its neighbours, would fill most sites but leaves within a second, as the further step that uses that state up takes a second or no time. Where r²SCAN+rVV10 has a by-product leave within that second, its calculated exit is the further step, and gives no range.", "log10_of_the_precursor's_uptake_on_Pt(111)_over_that_on_SiO₂": {"r²SCAN+rVV10": ["2.2 to 4.6", "2.8 to 4.7", "1.0 to 4.7"], "rev-vdW-DF2": ["3.3 to 6.5", "0.7 to 6.0", "-1.6 to 5.3"], "optB88-vdW": ["2.2 to 5.1", "-0.4 to 5.0", "-2.5 to 4.4"], "spread": [1.9, 3.2, 3.5]}, "at_400_C": "By r²SCAN+rVV10, on Pt(111) the precursor is taken up by reacting (MoO₂Br₂ → MoO₂Br* + Br* (one of its paths)), at about 10^4 s⁻¹. On SiO₂ the precursor is taken up by reacting (O–H* + MoO₂Br₂ → O–MoO₂Br* + HBr), at about 10^-1 s⁻¹, or at about 10^1 s⁻¹ if the product of another path (O–H* + MoO₂Br₂ → O–MoOBr₂(OH)*), which can fall back, is used up at once. Its calculated uptake is at least tenfold faster on Pt(111) by r²SCAN+rVV10, but left undecided between the two by rev-vdW-DF2 and optB88-vdW."}, "run_times": {"about": "Measured hours of all the calculations that this pair draws on, most of which other records share. A card is a GPU.", "programs": ["dft", "dft", "PET-MAD-S 1.6.0", "simple-dftd3 1.7"], "r²SCAN+rVV10": {"core_hours": 606.86}, "rev-vdW-DF2": {"core_hours": 55.52}, "optB88-vdW": {"core_hours": 63.05}, "HSE06-D3(BJ)": {"core_hours": 5.14, "card_hours": 0.06}, "ωB97M-V": {"core_hours": 31.94, "card_hours": 0.12}, "searches, and other runs": {"core_hours": 182.19, "card_hours": 0.12}}}